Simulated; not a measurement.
{"material": "amorphous In₇₄Hf₂₁Sn₅ oxide", "nominal_atomic_percent": {"Hf": 7.98, "In": 28.14, "O": 61.98, "Sn": 1.9}, "how_its_cells_were_made": "The learned potential PET-MAD-S 1.6 cooled 6 melts of about 100 atoms (starting temperature 4200 to 4300 K) at 92 to 820 K/ps, with its pressure corrected to DFT's, to 45% of their starting temperature, and then to 300 K in a few ps. VASP, in r²SCAN+rVV10 without spin, then relaxed each glass's atoms and volume at 0 K. Springs kept the hot anions from pairing. So fast a quench leaves more disorder than a real glass has, and the composition may really crystallise or unmix.", "cell": "Number 3 of 6. One cell's values scatter about the glass's.", "atoms_in_the_cell": {"Hf": 8, "In": 28, "O": 62, "Sn": 2}, "structure": {"method": "A learned potential's quench, last relaxed in r²SCAN+rVV10 by our DFT code.", "cubic_cell_side_angstrom": 10.911, "positions_angstrom": {"Hf": [[6.19, 4.97, 4.83], [8.49, 10.1, 4.6], [0.47, 8.08, 4.76], [9.45, 5.27, 6.89], [10.88, 5.94, 1.14], [7.74, 4.53, 1.29], [4.55, 4.24, 0.4], [8.03, 7.0, 9.84]], "In": [[5.06, 7.06, 10.3], [3.78, 8.39, 4.8], [5.78, 1.47, 0.03], [1.6, 2.87, 1.34], [10.86, 8.16, 8.5], [3.14, 5.47, 6.12], [8.84, 6.58, 3.76], [10.65, 9.1, 1.69], [3.36, 2.87, 3.97], [10.88, 4.09, 4.05], [1.87, 4.94, 9.32], [3.32, 1.95, 8.98], [8.27, 2.31, 6.45], [5.39, 0.37, 6.29], [1.03, 2.95, 6.83], [0.78, 0.09, 10.1], [8.13, 10.72, 8.46], [6.37, 1.42, 3.43], [10.06, 3.0, 9.64], [9.56, 1.54, 1.71], [0.04, 0.09, 7.07], [6.01, 4.6, 8.46], [2.96, 5.84, 2.68], [3.65, 10.53, 1.64], [5.97, 7.63, 2.56], [1.14, 0.45, 3.95], [2.07, 8.12, 10.59], [6.7, 7.81, 6.54]], "O": [[9.33, 6.73, 8.31], [7.03, 3.16, 4.73], [3.13, 7.53, 6.77], [3.77, 0.82, 10.81], [4.69, 1.57, 4.69], [9.42, 4.83, 2.63], [8.3, 0.83, 3.12], [8.22, 8.89, 9.88], [8.88, 6.03, 0.48], [10.2, 10.16, 8.83], [9.37, 0.56, 5.74], [2.64, 1.2, 2.68], [7.24, 0.29, 10.29], [9.93, 3.48, 5.81], [1.24, 1.59, 8.6], [7.0, 5.72, 2.95], [1.55, 6.9, 8.92], [3.84, 0.3, 7.76], [5.21, 2.97, 9.58], [2.28, 6.8, 4.43], [6.09, 3.15, 1.45], [4.68, 6.08, 1.39], [0.3, 8.9, 6.56], [10.55, 9.94, 3.63], [6.62, 5.21, 10.58], [5.64, 7.26, 4.7], [0.21, 1.74, 0.25], [4.01, 8.72, 9.83], [0.01, 4.35, 8.09], [6.52, 7.98, 0.52], [6.54, 10.57, 4.66], [7.88, 9.45, 6.78], [7.97, 4.15, 7.78], [9.2, 8.23, 4.88], [2.02, 9.46, 4.45], [4.11, 5.41, 9.6], [6.45, 6.89, 8.51], [10.72, 7.31, 2.79], [0.25, 4.45, 10.74], [10.78, 7.81, 10.89], [2.0, 6.5, 0.92], [1.74, 9.56, 8.88], [4.98, 9.21, 6.55], [7.8, 5.98, 5.72], [1.63, 9.87, 0.88], [5.22, 5.04, 6.61], [1.12, 4.73, 2.44], [4.18, 8.76, 2.67], [10.59, 6.03, 5.3], [5.87, 0.1, 1.7], [9.46, 10.52, 0.83], [9.43, 1.66, 8.21], [6.8, 1.25, 7.46], [0.18, 2.19, 3.01], [2.75, 3.41, 10.53], [4.26, 4.85, 4.22], [1.87, 3.86, 5.07], [2.76, 3.9, 7.65], [3.47, 3.69, 2.03], [1.35, 1.13, 5.87], [8.69, 2.99, 0.45], [7.85, 8.83, 2.61]], "Sn": [[7.54, 9.79, 0.79], [3.47, 9.19, 7.93]]}}, "density": {"method": "The volume that VASP's r²SCAN+rVV10 gave after the learned potential's quench.", "known_error": "It was 4% from the measured density (root mean square) in 45 oxide glasses and dense films.", "g_per_cm3": 7.51}, "thermal_conductivity": {"method": "Calculated by the harmonic theory of Allen and Feldman, in r²SCAN+rVV10 without spin, by our plane-wave PAW DFT code. That relaxed the cell's atoms again at its volume, to 0.003 eV/Å, and found its force constants by perturbation theory, at 500 eV and Γ. They were interpolated to 4×4×4 wavevectors, with the long-ranged forces of the Born charges. A mode's diffusivity sums its couplings to the others by the heat flux, and we gave that sum's delta function a Gaussian's standard deviation of 1 meV, which is four spacings of the lower half of the modes. The modes have Bose–Einstein statistics, and the structure is frozen at every temperature. Anharmonicity, the long free paths of sound waves, any electrons' heat and a film's interfaces are left out.", "known_error": "It usually reads low, and it failed its check on films. For about 55 bulk oxide glasses at room temperature, it gave a median 0.8 of the measured value, and 0.65 to 1.1 for eight in ten. About a quarter of those were measured as diffusivities, which we multiplied by our own heat capacities. For 19 oxide and nitride films the median was 0.8 too, but that range was 0.5 to 1.6, and it predicted the changes between one laboratory's films no better than assuming none. In–Zn and In–Ga–Zn oxides read 0.45 to 0.75, and no oxide of Hf or Zr could be checked. Other temperatures are nearly unchecked, and the cold values can be much lower still, as Si₃N₄'s was at 100 K.", "at_300_k_w_per_m_k": 0.836, "along_x_y_and_z_at_300_k_w_per_m_k": [0.823, 0.845, 0.842], "by_temperature_w_per_m_k": {"100 K": 0.448, "150 K": 0.603, "200 K": 0.711, "250 K": 0.786, "300 K": 0.836, "400 K": 0.897, "500 K": 0.93, "600 K": 0.949}}, "dielectric_response": {"method": "Perturbation theory in r²SCAN+rVV10 by our DFT code, on a shifted 2×2×2 mesh, with the ions' part from the harmonic modes at Γ. One soft mode can dominate that part in a cell.", "known_error": "These weren't themselves checked against measurements. In 356 oxide cells both constants were a median 2% above those of a method in VASP, whose static constant erred by about 25% against measured oxides. That one was 1.6 to 1.8 times too high for five of nine films with much La or Zr, and only 0.4 to 0.6 of the four highest measured constants, those of Nb₂O₅, SrTa₂O₆, LaLuO₃ and a bismuth borate.", "electronic_dielectric_constant": 4.49, "static_dielectric_constant": 16.6, "mean_born_charges_e": {"Hf": 4.89, "In": 3.32, "O": -2.26, "Sn": 3.99}}, "notes_on_the_results": {"remarks": ["2 of the 6 melts showed Bragg peaks at first, and ended amorphous only when cooled again, faster."]}, "run_times": ["r²SCAN+rVV10 relaxation, perturbation theory with a field and Allen–Feldman sums in our DFT code (100 atoms): 667 s on 16 vCPUs (AMD EPYC)."]}